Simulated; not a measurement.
{"formula": "Rb4Mg3H10", "space_group": "Cmce", "property": "refractive index and optical absorption", "method": {"name": "r²SCAN by independent particles, moved to HSE06's gap, without excitons, local fields, phonons or spin–orbit coupling", "program": "dft", "known_error": "In our tests on 54 crystals with direct gaps over 1.2 eV, it missed the refractive index measured below the gap by 3% on average, while Abbe numbers were about a quarter too high, and absorption near the edge was often only half the measured."}, "notes": ["Coordinates of k are in the reciprocal axes of the conventional cell.", "The remaining notes are on the crystal's structure and ground state.", "The gap in r²SCAN is typically 20 to 30% too narrow, by our tests."], "values": {"refractive_index_at_long_wavelengths": 1.7, "electronic_permittivity": 2.89, "refractive_index_at_589_nm": 1.74, "refractive_index_at_589_nm_by_polarisation": {"along a": 1.74, "along b": 1.74, "along c": 1.75}, "birefringence_at_long_wavelengths": 0.006, "birefringence_at_589_nm": 0.007, "abbe_number": 25, "onset_of_direct_absorption_at_1_per_μm_eV": 4.84, "onset_above_band_gap_eV": 0.38, "onset_of_direct_absorption_at_10_per_μm_eV": 5.31, "direct_absorption_at_589_nm_per_μm": 0, "efficiency_of_an_ideal_solar_cell_0.5_μm_thick_by_direct_absorption_percent": 0.0}, "structure": {"cell": {"a": 6.004, "b": 14.091, "c": 13.393}, "sites": [["Rb", "8f", 0, 0.04, 0.3611], ["Rb", "8f", 0, 0.243, 0.1042], ["Mg", "4a", 0, 0, 0], ["Mg", "8f", 0, 0.1239, 0.844], ["H", "8e", 0.25, 0.3856, 0.25], ["H", "8f", 0, 0.0252, 0.1447], ["H", "8f", 0, 0.2426, 0.3554], ["H", "16g", 0.2135, 0.0988, 0.9616]], "relaxed_in": "r²SCAN", "starting_structure": "a calculated one from the Materials Project"}, "ground_state": {"method": "r²SCAN", "program": "dft", "energy_above_hull_meV_per_atom": 0, "magnetic_order": "none"}, "notes_on_the_results": {"notes": ["Every transition is moved up by 0.51 eV, which makes the least direct gap 4.59 eV, as in HSE06. The band gap in HSE06 is 4.47 eV, and without phonons nothing is absorbed between the two.", "The transition across r²SCAN's least direct gap, at a point near k = (0.44, 0, 0), is weak: its Kane energy 2|p|²/m is 0.03 eV, as a mean over polarisations (0.09 along a, 0.00 along b and 0.00 along c). The first transition at that point whose mean Kane energy is 1 eV or more lies 0.87 eV higher.", "The polarisations' onsets lie close together: their spread, from where one reaches 1 per μm to where all do, is 0.08 eV.", "Up to 12 eV, the mean ε₂, smoothed, has a peak of 5.7 at 7.2 eV.", "The onsets share the error of HSE06's gap. In our tests on crystals other than halides to which it gave 4 to 6 eV, HSE06 missed 14 measured band gaps by 0.4 eV on average, nearly always too narrow, and 28 edges of absorption by as much, either way."]}, "run_times": {"this_property": ["HSE06 single point with band energies (34 atoms, 12 k-points, bands at 7 k-points): 51 s on 16 vCPUs (AMD EPYC).", "r²SCAN single point with independent-particle optics (34 atoms, 40 k-points, 115 empty bands): 12 min on 4 vCPUs (AMD EPYC).", "r²SCAN single point with independent-particle optics (34 atoms, 40 k-points, 1 k-point for the optics, 63 empty bands): 13 s on 16 vCPUs (AMD EPYC).", "Together these used 67 vCPU-minutes."]}}